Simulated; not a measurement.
{"formula": "VW4Mo", "space_group": "P-3m1", "property": "electric field gradients and quadrupole couplings", "method": {"name": "r²SCAN", "program": "dft", "known_error": "In our tests on 74 crystals, 83 quadrupole couplings of various elements lay typically 10% from the measured ones, and within 25% four times in five, though small ones can be far off."}, "notes": ["The gradients are for atoms at rest. Vzz is the tensor's principal value of largest size. A coupling is the size of eQVzz/h, for the isotope's tabulated quadrupole moment Q (Stone, IAEA, INDC(NDS)-0833, 2021). A site's number counts its element's sites in the structure's order.", "Spin–orbit coupling is left out, which can move the gradients at and beside W. In our tests it moved some heavy elements' by next to nothing, and Bi's in Bi₂Se₃ by over half.", "We haven't compared a gradient at W1 and W2 with measurement, so the known error doesn't cover it."], "caution": "Some of these results are doubtful; see the notes after them.", "values": {"sites": {"V": {"Vzz_1e21_V_per_m2": 0.54, "asymmetry": 0.0, "Vzz_axis": "along c (towards a neighbouring Mo)", "isotope": "51V", "quadrupole_coupling_size_MHz": 0.685, "highest_NQR_line_MHz": 0.147}, "W1": {"Vzz_1e21_V_per_m2": -1.98, "asymmetry": 0.0}, "W2": {"Vzz_1e21_V_per_m2": -1.11, "asymmetry": 0.0}, "Mo": {"Vzz_1e21_V_per_m2": 1.52, "asymmetry": 0.0, "isotope": "95Mo", "quadrupole_coupling_size_MHz": 0.808, "highest_NQR_line_MHz": 0.242}}}, "structure": {"cell": {"a": 4.436, "c": 5.43}, "sites": [["V", "1a", 0, 0, 0], ["W", "2d", "1/3", "2/3", 0.1629], ["W", "2d", "1/3", "2/3", 0.6682], ["Mo", "1b", 0, 0, 0.5]], "relaxed_in": "r²SCAN", "starting_structure": "a calculated one from the Alexandria database"}, "ground_state": {"method": "r²SCAN", "program": "dft", "energy_above_hull_meV_per_atom": 1, "magnetic_order": "none"}, "notes_on_the_results": {"notes": ["By Löwdin's projections, V's d orbitals hold 3.89 electrons, and dxy + dx²−y² − (dxz + dyz)/2 − dz² is +0.03, with z along the axis of Vzz. These counts move charge from anions to cations, so they compare only between sites with like neighbours, and to about 0.03 electron. A positive imbalance makes Vzz more positive, but uneven p orbitals, which aren't counted, often outweigh it.", "At W1, W2 and Mo, a coarser mesh of k-points may change the gradient by up to a quarter, or by 0.04 × 10²¹ V/m² where it is small."]}, "run_times": {"this_property": ["r²SCAN single point with electric field gradients (6 atoms, 4,500 k-points): 12 s on 16 vCPUs (AMD EPYC).", "r²SCAN single point with electric field gradients (6 atoms, 2,304 k-points): 23 s on 4 vCPUs (AMD EPYC).", "r²SCAN single point (6 atoms, 972 k-points): 16 s on 4 vCPUs (AMD EPYC).", "Together these used 5.8 vCPU-minutes."]}}